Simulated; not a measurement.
{"formula": "BaSrCa2Au", "space_group": "P4/mmm", "property": "electric field gradients and quadrupole couplings", "method": {"name": "r²SCAN", "program": "dft", "known_error": "These runs use's own PAW data, which differ from the ground state's."}, "notes": ["The gradients are for atoms at rest. Vzz is the tensor's principal value of largest size. A coupling is the size of eQVzz/h, for the isotope's tabulated quadrupole moment Q (Stone, IAEA, INDC(NDS)-0833, 2021).", "Spin–orbit coupling is left out, which can move the gradients at and beside Au. In our tests it moved some heavy elements' by next to nothing, and Bi's in Bi₂Se₃ by over half."], "caution": "Some of these results are doubtful; see the notes after them.", "values": {"sites": {"Ba": {"Vzz_1e21_V_per_m2": -7.15, "asymmetry": 0.0, "isotope": "137Ba", "quadrupole_coupling_size_MHz": 40.8, "highest_NQR_line_MHz": 20.4}, "Sr": {"Vzz_1e21_V_per_m2": -0.72, "asymmetry": 0.0, "isotope": "87Sr", "quadrupole_coupling_size_MHz": 5.33, "highest_NQR_line_MHz": 0.888}, "Ca": {"Vzz_1e21_V_per_m2": -3.79, "asymmetry": 0.0, "isotope": "43Ca", "quadrupole_coupling_size_MHz": 3.74, "highest_NQR_line_MHz": 0.801}, "Au": {"Vzz_1e21_V_per_m2": 20.3, "asymmetry": 0.0, "Vzz_axis": "along c (towards a neighbouring Ba)", "isotope": "197Au", "quadrupole_coupling_size_MHz": 268, "highest_NQR_line_MHz": 134}}}, "structure": {"cell": {"a": 5.951, "c": 6.295}, "sites": [["Ba", "1a", 0, 0, 0], ["Sr", "1c", 0.5, 0.5, 0], ["Ca", "2e", 0, 0.5, 0.5], ["Au", "1b", 0, 0, 0.5]], "relaxed_in": "r²SCAN", "starting_structure": "a calculated one from the Alexandria database"}, "ground_state": {"method": "r²SCAN", "program": "dft", "energy_above_hull_meV_per_atom": null, "magnetic_order": "none"}, "notes_on_the_results": {"notes": ["By Löwdin's projections in the DFT code, Au's d orbitals hold 9.67 electrons, and dxy + dx²−y² − (dxz + dyz)/2 − dz² is +0.01, with z along the axis of Vzz. These counts move charge from anions to cations, so they compare only between sites with like neighbours, and to about 0.03 electron. A positive imbalance makes Vzz more positive, but uneven p orbitals, which aren't counted, often outweigh it.", "The gradient at Au is less sure than the known error says. Those of linear gold(I) were 11 to 38% too small, and those of square-planar gold(III) up to 1.9 mm/s off, most of all where the measured one is near zero.", "At Ba, Sr and Ca, a coarser mesh of k-points may change the gradient by up to a quarter, or by 0.04 × 10²¹ V/m² where it is small.", "The remaining notes are on the crystal's structure and ground state.", "We don't give the energy above the hull, which is in doubt."]}, "run_times": {"this_property": ["r²SCAN single point with electric field gradients (5 atoms, 1,764 k-points): 37 s on 4 vCPUs (Intel Xeon).", "r²SCAN single point with electric field gradients on a coarser k-mesh as a check (5 atoms, 810 k-points): 39 s on 4 vCPUs (Intel Xeon).", "r²SCAN single point (5 atoms, 392 k-points): 16 s on 4 vCPUs (Intel Xeon).", "Together these used 6.1 vCPU-minutes."]}}